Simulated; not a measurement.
{"formula": "MnFe3(PO4)4", "space_group": "Pmn2_1", "property": "Bader charges", "method": {"name": "r²SCAN+U (U = 1.7 eV on Mn and 2.5 eV on Fe), with Bader's analysis of the density", "program": "our DFT code", "known_error": "In our tests on over 100 crystals, our DFT code's and VASP's mean charges of an element differed by 0.01 e in the median, and by about 0.3 e at most, in perchlorates, where our DFT code's match a calculation with all the electrons."}, "notes": ["Sites are numbered by element in the order of the structure's list, and are given only where an element's atoms differ by 0.05 e or more.", "A Bader charge is not an oxidation state: in a salt it's usually smaller, and in an alloy it also counts how the atoms share the space.", "Our own script averages the atoms' charges, and gives any maximum of the density on a bond between two like atoms of a non-metal or metalloid to those atoms.", "The remaining notes are on the crystal's structure and ground state.", "In our tests on oxides, the gap in r²SCAN with a U missed measured ones by 0.5 eV on average, and was about as often too wide as too narrow.", "r²SCAN+U can choose the wrong magnetic order, or give one to a crystal that really has none."], "structure": {"cell": {"a": 11.678, "b": 4.801, "c": 9.797}, "sites": [["Mn", "2a", 0, 0.1765, -0.0011], ["Fe", "2a", 0, 0.7969, 0.4901], ["Fe", "4b", 0.2493, 0.6993, 0.9406], ["P", "2a", 0, 0.347, 0.3084], ["P", "2a", 0, 0.65, 0.8149], ["P", "4b", 0.2477, 0.8521, 0.6224], ["O", "2a", 0, 0.036, 0.332], ["O", "2a", 0, 0.4074, 0.1554], ["O", "2a", 0, 0.6013, 0.6619], ["O", "2a", 0, 0.966, 0.8399], ["O", "4b", 0.1019, 0.4959, 0.3821], ["O", "4b", 0.1033, 0.5067, 0.886], ["O", "4b", 0.1463, 0.9993, 0.5465], ["O", "4b", 0.1499, -0.0014, 0.049], ["O", "4b", 0.248, 0.5416, 0.5973], ["O", "4b", 0.2483, 0.9148, 0.7737]], "relaxed_in": "r²SCAN+U (U = 1.7 eV on Mn and 2.5 eV on Fe)", "starting_structure": "a calculated one from the Alexandria database"}, "values": {"mean_charges_e": {"Mn": 1.94, "Fe": 2.03, "P": 3.88, "O": -1.47}, "charges_of_unlike_sites_e": {"O1": -1.48, "O2": -1.45, "O3": -1.47, "O4": -1.42, "O5": -1.47, "O6": -1.48, "O7": -1.47, "O8": -1.46, "O9": -1.49, "O10": -1.48}, "mean_basin_volumes_Å3": {"Mn": 8.4, "Fe": 7.9, "P": 2.7, "O": 14.5}}, "ground_state": {"method": "r²SCAN+U", "program": "our DFT code", "energy_above_hull_meV_per_atom": 7, "magnetic_order": "ferrimagnetic"}, "run_times": {"this_property": ["Our DFT code, r²SCAN+U single point with Bader charges (48 atoms, 72 k-points, spin-polarised): 3.7 min on 16 vCPUs (Intel Xeon)."]}}